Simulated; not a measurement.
{"formula": "FrAmCl6", "space_group": "R-3m", "property": "refractive index and optical absorption", "method": {"name": "r²SCAN+rVV10 by independent particles, moved to HSE06's gap, without excitons, local fields, phonons or spin–orbit coupling", "program": "dft", "known_error": "We have no test on magnets, and in our tests on 54 other crystals with direct gaps over 1.2 eV, it missed the refractive index measured below the gap by 3% on average."}, "notes": ["Spin–orbit coupling, which is left out, splits a partly filled f shell, and may change the gap and this spectrum markedly.", "The onsets share the error of HSE06's gap. We have no test on such magnets, and in our tests on four magnetic dioxides of actinides HSE06 missed the measured gap by 0.3 eV on average.", "The remaining notes are on the crystal's structure and ground state.", "Nearly all the compounds of Am and Fr from which the hull is built are copies of like elements' compounds, so a missing competing phase is likelier than usual.", "A partly filled 5f shell has several states in r²SCAN, and a calculation can end in one that is up to 0.1 eV per atom above the lowest, with another gap and another ranking of the magnetic orders. In our tests against measurement, r²SCAN bound trivalent americium too weakly, by about 0.8 eV for each Am atom, and tetravalent by 0.4. So it can make americium divalent where it really isn't.", "The ground state's moments on americium are the spins alone, without the orbital moments that spin–orbit coupling brings. In trivalent americium, the usual kind, the orbital moment cancels the spin, so americium may really have no moment.", "r²SCAN puts the filled 5f levels of americium too high and the empty ones too low, so the real gap may be much wider than r²SCAN's, as it was by 1.5 to 2 eV in our tests of three dioxides.", "r²SCAN+rVV10 can choose the wrong magnetic order, or give one to a crystal that really has none."], "caution": "Some of these results are doubtful; see the notes after them.", "values": {"refractive_index_at_long_wavelengths": 2.05, "electronic_permittivity": 4.22, "refractive_index_at_589_nm": 2.55, "refractive_index_at_589_nm_by_polarisation": {"across c": 2.46, "along c": 2.72}, "birefringence_at_long_wavelengths": 0.033, "birefringence_at_589_nm": 0.439, "abbe_number": null, "onset_of_direct_absorption_at_1_per_μm_eV": 1.71, "onset_above_band_gap_eV": 0.33, "onset_of_direct_absorption_at_10_per_μm_eV": 2.07, "direct_absorption_at_589_nm_per_μm": 13, "efficiency_of_an_ideal_solar_cell_0.5_μm_thick_by_direct_absorption_percent": 21.7}, "structure": {"cell": {"a": 9.871, "c": 9.12}, "sites": [["Fr", "3a", 0, 0, 0], ["Am", "3b", 0, 0, 0.5], ["Cl", "18h", 0.1191, 0.8809, 0.6621]], "relaxed_in": "r²SCAN+rVV10", "starting_structure": "a guess, made by putting other elements into another crystal's structure, with its cell estimated from like compounds, by learned potentials and a fit to DFT's volumes"}, "ground_state": {"method": "r²SCAN+rVV10", "program": "dft", "energy_above_hull_meV_per_atom": 89, "magnetic_order": "antiferromagnetic"}, "notes_on_the_results": {"notes": ["Every transition is moved up by 0.82 eV, which makes the least direct gap 1.53 eV, as in HSE06. The band gap in HSE06 is 1.38 eV, and without phonons nothing is absorbed between the two.", "The transition across r²SCAN+rVV10's least direct gap is forbidden or nearly so: its Kane energy 2|p|²/m is under 0.01 eV. The first transition at that point whose mean Kane energy is 1 eV or more lies 2.64 eV higher.", "Some polarisation reaches 1 per μm at 1.69 eV, and at 1.92 eV all of them do, a spread of 0.22 eV. By axis, it is first reached at 1.70 eV across c and 1.91 eV along c.", "Up to 9 eV, the mean ε₂, smoothed by 0.1 eV, has 6 peaks, of which the lowest in energy and the most prominent are 2.8 at 2.2 eV, 2.9 at 2.9 eV, 4.7 at 4.1 eV and 3.1 at 7.0 eV.", "Light of 589 nm lies above the direct gap, so the index there is the real part of a complex one, which we haven't tested and which can change fast with the wavelength. The mean index doesn't rise from 656 nm to 486, where it is 2.50 and 2.09, so it has no Abbe number.", "Sunlight (AM1.5G) offers 33.6 mA/cm² above the band gap of 1.38 eV, of which a film 500 nm thick on a mirror, with no reflection at its front, absorbs 21.9 by direct transitions. With only the radiative loss of a perfect absorber with that gap, a film's efficiency would be 21.7%. That is as uncertain as the absorption near the edge.", "The shift exceeds the gap that it corrects, so the strength of the absorption near the edge is uncertain. Where that absorption is strong, the index is uncertain too, even at long wavelengths. In a magnet one shift for all transitions is crude, and those within an ion's own shell, which colour many such crystals, are missing. With Am, spin–orbit coupling could lower the edge by anything from almost nothing to about 1.2 eV, and no value from this spectrum is corrected for that. If p, d or f levels of Am form a band edge, spin–orbit coupling mixes them, which can brighten a weak or forbidden transition, though not one that parity forbids, and can shrink the spread between polarisations. r²SCAN+rVV10 misplaces the f levels of Am, so the transitions from or to them are unreliable.", "The order of its spins splits polarisations that the given structure makes alike, so the spread of the onsets is unsure, and the birefringence may owe something to that order."]}, "run_times": {"this_property": ["HSE06 single point with band energies, 2 runs (16 atoms, 12 k-points, bands at 9 k-points, spin-polarised): 11 to 13 min each on 32 vCPUs (Intel Xeon).", "PBEsol+U single point, 6 runs (16 atoms, 6 k-points, spin-polarised): 72 s to 7.3 min each on 4 vCPUs (Intel Xeon), summing to 21 min.", "PBEsol+U search for the lowest filling of the orbitals (16 atoms, 6 k-points, spin-polarised, light settings): 4.2 min on 4 vCPUs (Intel Xeon).", "r²SCAN+rVV10 single point with independent-particle optics, 2 runs (16 atoms, 80 k-points, spin-polarised): 2.4 min (1 k-point for the optics, 51 empty bands) and 19 min (113 empty bands, k·p interpolation between the k-points) on 16 vCPUs (Intel Xeon).", "Together these used 20 vCPU-hours."]}}